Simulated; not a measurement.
{"material": "amorphous SiO₂/largely crystalline HfO₂ with an oxide layer of 50% Ca and 50% V", "family": "dipole layers between amorphous silica and largely crystalline hafnia", "design": {"dopant": "V", "codopant": "Ca", "share": 50}, "added_cations_1e14_per_cm2": {"Ca": 3.63, "V": 3.63}, "method": "Learned potentials made this structure. NEP89 quenched the two films, and PET-MAD relaxed them, and then, with every mass set to 25 u, melted the middle of the stack at 5000 K, held it at 3200 K for 4.5 ps, cooled it to 1400 K in 9 ps and then to 100 K, and relaxed it. r²SCAN at 500 eV (PAW, Γ point, dipole correction) then relaxed it for up to 12 steps, towards 0.12 eV/Å. Atoms tagged 0 stayed where the potentials put them, and those tagged 2 moved as one body. The undoped stacks' and crystalline oxides' values were calculated beforehand in the DFT code, with the same PAW files. A threshold shift is the vacuum step of a blank, which is the same stack with a layer of HfO₂, less this stack's.", "check_against_measurements": "This method missed its check: for six elements, differences between mean shifts were 0.32 V off, where 0.25 was allowed and predicting no change gives 0.44. That supports a large change's direction, and not its size. The other quantities are unchecked. No measured shift was compared for Ca. No measured shift was compared for V.", "limits": "There is no silicon channel, gate metal or fixed charge, and the layer was put at the interface by hand. The potentials have no explicit long-range electrostatics. PET-MAD's energies favour large dipoles more than r²SCAN's do, so it probably exaggerates differences between layers. The slab's free faces can set its gap. The melt's height is fixed by an assumed volume for each oxide, which the added thickness mostly repeats.", "note": "This is one small glass. Its step scatters from glass to glass by 0.6 to 1.2 V, depending on the layer, so only the mean of many is a prediction. A state's shares are as the DFT code divides it among the atoms, and another division would give other shares.", "zero_of_the_shifts": "The blank only adds HfO₂ to HfO₂, which should shift nothing, yet its vacuum step lies 0.26 ± 0.05 V from that of the stack with no layer, for an unknown cause. So the zero of these shifts is unsure by about that much, and those from the blank were mostly more negative than the measured ones.", "threshold_shift_of_all_cells_V": {"mean": -0.454, "standard_error": 0.074, "cells": 126, "mean_from_the_stack_with_no_layer": -0.197}, "r2SCAN": {"vacuum_step_hafnia_less_silica_eV": -0.369, "slab_gap_eV": 2.792, "highest_filled_state_shares": {"Si": 0.0, "O": 0.95, "Hf": 0.05, "V": 0.0, "Ca": 0.0}, "lowest_empty_state_shares": {"Si": 0.0, "O": 0.27, "Hf": 0.04, "V": 0.67, "Ca": 0.02}, "threshold_shift_V": -0.898, "largest_force_left_eV_per_angstrom": 0.69, "dopants": {"Ca": {"effective_coordination_number": 4.39, "oxygen_bond_angstrom": 2.284, "share_of_its_oxygens_on_Si": 0.39, "share_of_its_oxygens_on_Hf": 0.5}, "V": {"effective_coordination_number": 3.74, "oxygen_bond_angstrom": 1.703, "share_of_its_oxygens_on_Si": 0.06, "share_of_its_oxygens_on_Hf": 0.69}}, "Si_O_Si_bridges": 45, "oxygens_on_one_Si": 6, "O_O_bonds": 0}, "structure_from_the_learned_potentials": {"cell_angstrom": [10.5, 10.5, 29.0], "elements": "Si O Si O O O O O O Si O O Si O O O Si O O O Si O O O Si O O O O O Si O Si Si Si Si Si Si O O O O O Si Si O O O Si O O Si O Si Si O O Si O Si O O O O Si O O O O O Si O O O O Hf O O O O Hf O O Hf O Hf Hf O O O O O Hf O Hf O Hf O Hf Hf Hf O Hf O Hf O Hf O Hf O O Hf O O Hf O Hf O O O O O O Hf Hf Hf Hf O O O O Hf O O O O O O O O O Hf O O V V O O O Ca O O O O O O Ca O O V O O Ca O V Ca", "tags": "1101011001111011100000001111101011110001110010010010100110011011100100011222211212221212111121121112121222112221121122111211122112222222111122121111111111111111111111", "positions_angstrom": [[8.394, 5.44, 11.037], [9.276, 0.341, 12.038], [9.562, 9.841, 6.344], [10.476, 8.611, 11.599], [8.583, 8.67, 5.736], [9.496, 4.652, 10.06], [2.292, 1.451, 11.85], [3.155, 3.699, 7.899], [9.185, 4.072, 5.639], [3.047, 5.425, 11.241], [2.962, 0.443, 9.629], [0.44, 0.314, 10.081], [7.966, 8.187, 9.466], [2.905, 9.26, 7.632], [4.091, 8.72, 10.178], [5.796, 2.989, 10.015], [2.921, 9.347, 9.225], [1.441, 1.63, 7.335], [7.373, 2.01, 5.818], [2.531, 6.176, 7.349], [7.741, 3.559, 6.27], [5.068, 5.57, 7.629], [2.299, 7.861, 5.408], [6.284, 1.317, 8.09], [1.714, 1.287, 10.379], [1.489, 2.717, 9.629], [9.464, 8.748, 9.218], [4.273, 4.478, 11.668], [6.32, 0.019, 12.523], [8.574, 0.166, 7.361], [6.782, 9.075, 12.017], [7.752, 3.458, 7.926], [4.018, 8.232, 11.773], [7.045, 2.459, 9.059], [5.71, 3.734, 11.517], [8.93, 1.878, 11.628], [7.122, 0.737, 6.834], [2.515, 6.272, 5.731], [0.587, 4.054, 7.354], [3.388, 9.359, 12.721], [8.1, 2.437, 12.857], [3.334, 5.712, 9.685], [2.121, 0.061, 5.43], [1.067, 1.28, 5.766], [9.521, 9.365, 12.655], [4.037, 5.784, 5.254], [10.129, 0.573, 5.431], [1.597, 8.537, 9.662], [3.575, 5.255, 8.183], [0.416, 9.106, 6.856], [5.54, 2.589, 12.646], [7.108, 8.424, 6.435], [9.491, 5.358, 12.286], [5.492, 5.781, 6.068], [1.964, 9.177, 6.306], [7.134, 9.208, 10.411], [5.585, 7.979, 12.17], [1.657, 3.068, 8.071], [7.347, 8.009, 7.994], [10.492, 4.371, 11.371], [7.995, 6.805, 10.299], [6.373, 9.893, 6.275], [3.198, 6.844, 12.028], [1.545, 4.84, 11.463], [0.21, 9.198, 10.113], [0.985, 2.749, 5.057], [1.237, 5.369, 5.183], [8.16, 1.949, 10.155], [6.233, 7.219, 5.802], [6.572, 4.59, 5.742], [0.334, 4.105, 5.754], [8.119, 8.579, 12.815], [9.82, 9.466, 16.759], [2.21, 8.315, 22.123], [0.447, 3.382, 23.938], [3.959, 7.202, 22.41], [5.704, 5.795, 21.924], [0.436, 1.638, 20.214], [6.166, 9.157, 19.247], [7.463, 0.575, 23.875], [5.718, 0.643, 19.598], [3.955, 3.386, 23.936], [0.453, 0.573, 23.881], [3.952, 1.951, 22.412], [3.92, 9.879, 19.851], [0.459, 7.199, 22.416], [9.188, 5.901, 19.769], [7.45, 3.384, 23.934], [7.384, 6.695, 20.348], [4.68, 8.845, 16.86], [8.188, 0.21, 14.857], [2.498, 5.632, 15.419], [9.201, 4.534, 23.511], [9.372, 2.247, 18.101], [6.064, 5.139, 19.884], [2.197, 0.538, 21.926], [9.101, 0.825, 19.666], [5.524, 6.344, 18.283], [7.462, 2.839, 17.601], [2.201, 4.534, 23.511], [2.29, 0.625, 19.782], [5.702, 3.066, 22.116], [0.39, 8.261, 18.274], [3.951, 5.825, 23.878], [0.449, 1.948, 22.409], [3.965, 8.634, 23.938], [4.447, 8.243, 18.873], [9.209, 7.042, 18.196], [5.704, 4.535, 23.505], [7.458, 8.634, 23.936], [5.709, 8.318, 22.115], [3.885, 3.156, 18.381], [0.398, 4.573, 19.778], [9.202, 5.794, 21.93], [2.278, 5.757, 19.802], [4.018, 4.547, 19.889], [9.212, 9.787, 23.507], [9.212, 8.316, 22.123], [2.142, 2.036, 18.272], [9.411, 9.485, 19.281], [7.294, 0.775, 18.146], [0.463, 8.631, 23.943], [3.981, 1.849, 20.214], [6.779, 1.554, 14.048], [0.575, 3.287, 18.293], [7.454, 1.95, 22.405], [5.712, 9.784, 23.506], [7.179, 4.855, 16.698], [2.791, 10.195, 15.674], [5.706, 0.542, 21.924], [7.45, 5.827, 23.883], [7.458, 7.201, 22.41], [3.955, 0.575, 23.88], [2.2, 3.062, 22.126], [9.207, 0.541, 21.92], [2.195, 5.79, 21.928], [0.54, 7.113, 20.19], [0.225, 4.579, 16.768], [3.852, 7.061, 20.349], [2.334, 7.034, 18.193], [0.453, 5.823, 23.888], [2.21, 9.784, 23.512], [7.396, 1.582, 20.418], [9.201, 3.069, 22.118], [1.506, 5.794, 16.699], [9.778, 10.43, 15.368], [2.318, 4.559, 18.061], [10.466, 9.453, 13.976], [5.879, 3.125, 18.849], [1.874, 0.356, 13.729], [0.293, 1.22, 15.348], [4.525, 1.082, 17.7], [5.302, 6.535, 15.433], [6.987, 4.742, 11.482], [4.571, 4.109, 16.706], [10.318, 2.765, 11.64], [7.784, 8.863, 17.763], [1.62, 9.745, 18.623], [7.0, 2.478, 15.742], [4.303, 10.473, 16.337], [7.924, 4.412, 19.259], [5.24, 0.434, 15.035], [4.495, 0.848, 11.479], [0.797, 7.321, 16.377], [5.63, 5.466, 16.657], [3.391, 7.718, 15.022]]}, "structure_after_r2SCAN": {"cell_angstrom": [10.5, 10.5, 29.0], "elements": "Si O Si O O O O O O Si O O Si O O O Si O O O Si O O O Si O O O O O Si O Si Si Si Si Si Si O O O O O Si Si O O O Si O O Si O Si Si O O Si O Si O O O O Si O O O O O Si O O O O Hf O O O O Hf O O Hf O Hf Hf O O O O O Hf O Hf O Hf O Hf Hf Hf O Hf O Hf O Hf O Hf O O Hf O O Hf O Hf O O O O O O Hf Hf Hf Hf O O O O Hf O O O O O O O O O Hf O O V V O O O Ca O O O O O O Ca O O V O O Ca O V Ca", "tags": "1101011001111011100000001111101011110001110010010010100110011011100100011222211212221212111121121112121222112221121122111211122112222222111122121111111111111111111111", "positions_angstrom": [[8.156, 5.528, 11.066], [9.235, 0.513, 11.943], [9.562, 9.841, 6.344], [10.493, 8.807, 11.71], [8.583, 8.67, 5.736], [9.265, 4.755, 10.064], [1.894, 1.429, 11.892], [3.155, 3.699, 7.899], [9.185, 4.072, 5.639], [2.894, 5.447, 11.182], [2.891, 0.386, 9.758], [0.323, 0.316, 9.918], [7.866, 8.241, 9.491], [2.905, 9.26, 7.632], [4.035, 8.609, 10.117], [5.688, 3.181, 9.848], [2.874, 9.317, 9.24], [1.441, 1.63, 7.335], [7.373, 2.01, 5.818], [2.531, 6.176, 7.349], [7.741, 3.559, 6.27], [5.068, 5.57, 7.629], [2.299, 7.861, 5.408], [6.284, 1.317, 8.09], [1.584, 1.245, 10.345], [1.465, 2.704, 9.623], [9.416, 8.654, 9.316], [4.024, 4.393, 11.58], [6.14, 0.089, 12.503], [8.574, 0.166, 7.361], [6.682, 9.197, 11.958], [7.752, 3.458, 7.926], [4.004, 8.174, 11.712], [6.938, 2.524, 9.026], [5.51, 3.766, 11.391], [8.708, 2.016, 11.648], [7.122, 0.737, 6.834], [2.515, 6.272, 5.731], [0.587, 4.054, 7.354], [3.326, 9.242, 12.694], [7.921, 2.476, 12.933], [3.254, 5.758, 9.651], [2.121, 0.061, 5.43], [1.067, 1.28, 5.766], [9.433, 9.57, 12.654], [4.037, 5.784, 5.254], [10.129, 0.573, 5.431], [1.529, 8.531, 9.668], [3.575, 5.255, 8.183], [0.416, 9.106, 6.856], [5.354, 2.626, 12.504], [7.108, 8.424, 6.435], [9.293, 5.512, 12.279], [5.492, 5.781, 6.068], [1.964, 9.177, 6.306], [7.066, 9.345, 10.355], [5.581, 7.993, 12.078], [1.657, 3.068, 8.071], [7.347, 8.009, 7.994], [10.279, 4.539, 11.354], [7.733, 6.878, 10.342], [6.373, 9.893, 6.275], [3.169, 6.801, 12.017], [1.345, 4.963, 11.381], [0.16, 9.211, 10.146], [0.985, 2.749, 5.057], [1.237, 5.369, 5.183], [7.994, 2.062, 10.184], [6.233, 7.219, 5.802], [6.572, 4.59, 5.742], [0.334, 4.105, 5.754], [8.051, 8.76, 12.742], [9.215, 9.993, 16.83], [1.451, 8.807, 21.977], [-0.312, 3.874, 23.792], [3.2, 7.694, 22.264], [4.946, 6.287, 21.778], [-0.3, 2.101, 20.096], [5.284, 9.623, 18.894], [6.704, 1.067, 23.729], [4.953, 1.08, 19.456], [3.196, 3.878, 23.79], [-0.306, 1.065, 23.735], [3.194, 2.443, 22.265], [3.164, 10.388, 19.716], [-0.3, 7.691, 22.27], [8.406, 6.372, 19.648], [6.692, 3.877, 23.788], [6.609, 7.218, 20.191], [3.534, 9.438, 16.554], [7.543, 0.263, 14.901], [1.796, 6.325, 15.22], [8.442, 5.026, 23.365], [8.634, 2.804, 18.039], [5.276, 5.69, 19.726], [1.438, 1.03, 21.78], [8.346, 1.325, 19.575], [4.721, 6.828, 18.064], [6.728, 3.298, 17.526], [1.442, 5.026, 23.365], [1.521, 1.139, 19.642], [4.944, 3.558, 21.97], [-0.346, 8.716, 18.261], [3.192, 6.318, 23.731], [-0.31, 2.44, 22.263], [3.206, 9.126, 23.792], [3.506, 8.779, 18.618], [8.436, 7.539, 18.099], [4.945, 5.028, 23.359], [6.7, 9.126, 23.79], [4.95, 8.81, 21.968], [3.148, 3.66, 18.225], [-0.357, 5.085, 19.515], [8.443, 6.286, 21.784], [1.55, 6.238, 19.661], [3.248, 5.036, 19.766], [8.453, 10.279, 23.361], [8.453, 8.808, 21.977], [1.408, 2.533, 18.105], [8.667, 9.974, 19.229], [6.588, 1.245, 18.053], [-0.295, 9.123, 23.797], [3.234, 2.335, 20.025], [6.401, 1.745, 14.057], [-0.146, 3.804, 18.024], [6.695, 2.442, 22.259], [4.953, 10.276, 23.36], [6.456, 5.249, 16.552], [2.039, 11.434, 15.444], [4.947, 1.034, 21.778], [6.691, 6.319, 23.737], [6.7, 7.693, 22.264], [3.196, 1.067, 23.734], [1.441, 3.554, 21.98], [8.448, 1.033, 21.774], [1.436, 6.282, 21.782], [-0.203, 7.59, 20.075], [-0.371, 5.006, 16.433], [3.11, 7.58, 20.168], [1.601, 7.544, 18.055], [-0.306, 6.315, 23.742], [1.451, 10.276, 23.366], [6.618, 2.084, 20.272], [8.442, 3.561, 21.972], [0.812, 6.325, 16.522], [9.152, 10.754, 15.359], [1.608, 5.094, 17.881], [10.136, 9.91, 14.068], [5.115, 3.649, 18.704], [0.791, 1.622, 13.744], [-0.746, 1.773, 15.367], [3.851, 1.633, 17.442], [4.711, 6.978, 15.229], [6.779, 4.788, 11.504], [3.822, 4.59, 16.498], [10.095, 2.952, 11.722], [7.063, 9.322, 17.669], [0.931, 10.191, 18.501], [6.472, 2.805, 15.634], [3.551, 11.137, 16.051], [7.136, 4.932, 19.13], [4.614, 0.832, 14.705], [4.029, 0.775, 12.094], [-0.084, 7.746, 16.352], [4.929, 5.911, 16.477], [2.953, 8.183, 14.625]]}, "run_times": ["melt and quench of 2 cells with the learned potential PET-MAD, 64 runs (166 atoms): 2,355 to 5,177 s each on 4 vCPUs (AMD EPYC, Intel Xeon).", "r²SCAN relaxation, 128 runs (166 atoms): 123 to 894 s each on 16 vCPUs (AMD EPYC, Intel Xeon).", "HSE06 single point, 4 runs (166 atoms): 862 to 1,132 s each on 16 vCPUs (Intel Xeon)."]}